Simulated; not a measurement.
{"film": "amorphous Ga–Zn oxide (Ga:Zn = 1:5)", "defect": "an oxygen vacancy", "method": "Plane-wave PAW DFT in VASP 6.6.1, with the potentials In_d, Ga_d_GW, Zn, O and H, at 450 eV, in a periodic amorphous cell of about 72 metal atoms, made self-consistent at the one k-point (¼, ¼, ¼). Each run begins with a rough one in PBEsol, which in a charged cell gives a BRMIX warning, as it starts from neutral atoms. Every run is a single point at a structure that r²SCAN relaxed in our DFT code, in a cell that a learned potential had quenched. A defect's structure is a minimum from a search about one site. It needn't be the lowest there, nor its charge the stable one. The cell has one defect for about 100 O, and a uniform background cancels any charge. Its O are matched to the perfect film's by the least movement, which also names any vacant site, and a distance from the defect is from the nearest of that site and its H. r²SCAN and LAK are meta-GGAs, and HSE06 is a screened hybrid. A shift is a core electron's binding energy, as XPS sees it, less its element's mean in the perfect cell. An initial-state shift has no hole, and is that of the depth of r²SCAN's 1s level, for the metals too. A shift with the hole comes from the cost in total energy of taking an electron from one atom's O 1s, In 3d, Ga 2p or Zn 2p shell and out of the cell, while the valence electrons relax, without spin, and the atoms and the other core electrons are held. That cost less the 1s level's depth is set against its mean over eight O, or two atoms of that metal, drawn at random from the perfect cell, and the difference is added to the initial-state shift. A defect's cell is aligned with the perfect one on the levels of the half of the atoms that lie furthest from the defect. The atoms described are any hydroxyl's O, the nearest metal to any H on metal and, where electrons are trapped, the nearby metal or pair of metals whose spheres gain most s electrons in r²SCAN. Beside an H, those must also match the metals that hold the electrons in our DFT code. If that leaves no O or no metal, the most changed one is added, which is that within 4 Å whose 1s level the defect moves most, up or down. In, Ga and Zn count as bonded to O within 2.65, 2.35 and 2.5 Å, and to H within 2.45, 2.2 and 2.25, and H to O within 1.3.", "film's_making": "The film is modelled by 7 cubic, periodic and stoichiometric cells of 150 atoms, with no surface and no hydrogen of their own. A learned potential cooled each from a melt, at 30 K/ps from 1,900 to 700 K, at no pressure. Most compositions were cooled more slowly, but those like this one then tend to crystallise. 1 more of this film's cells was dropped for beginning to crystallise. r²SCAN relaxed the cells to zero pressure, though a cube keeps a shear stress of about 1 GPa, and aged them: it put a vacancy (neutral, and +2) or a proton at each O, or a hydride beside each metal atom, relaxed, undid that and relaxed again, and kept any form that was over 0.04 eV lower with no O–O or metal–metal bond. A wider search can still find lower ones. A sputtered or ALD film isn't made so, and its structure may differ.", "known_errors": "An initial-state shift can have the wrong sign beside a defect: in our first 450 or so defects, r²SCAN's hole added 0.4 to 1.0 eV at a hydroxyl, and took 0.3 to 1.0 eV from a metal with trapped electrons, 0.2 ± 0.1 from a hydride's metal and 0.1 ± 0.2 from an O beside a vacancy. Beside a charged defect that was alone, with no free carriers, the shifts would be roughly 0.2 eV higher for each positive charge and lower for each negative one, which can be 100% of them, and that isn't added. The few drawn atoms leave the zero of the shifts with a hole unsure by about 0.04 eV, or 8% of a shift of 0.5 eV. In five defects' cells, a cutoff of 600 eV or four k-points moved r²SCAN's shifts by at most 0.01 eV, or 2% of their mean size. Between gases, such shifts were within about 5% of those of PySCF with all electrons, though each metal had only two or three gases. No larger cell was tried, and no second code has repeated a film.", "lab_check": "Against hydroxyls' measured O 1s shifts in eight crystalline hydroxides and oxyhydroxides, r²SCAN's were 14% (0.16 eV) off on average, mostly too small, which passes our bar of 25%. LAK's and HSE06's were 12% off. In amorphous InGaZnO₄, ZnGa₂O₄ and ZnAl₂O₄, seven separations of O 1s from a metal's line, less the same in that metal's own oxide, were 92% (0.23 eV) off in r²SCAN, which misses that bar, though the sources themselves scatter by 0.1 to 0.3 eV. The shifts of metal–metal bonds in GaSe and InSe had the right sign and were 33% too small, but are too few for a test. No shift at a vacancy or a hydride was checked.", "series": "XPS shifts: oxygen vacancies in amorphous Ga–Zn oxide (Ga:Zn = 1:5)", "cell": {"name": "cell 3, site 84", "atoms_with_no_defect": "Ga12 Zn60 O78", "side_Å": 12.41, "film's_density_g/cm³": 5.27}, "charge": "+2", "metals_about_the_vacant_site_in_the_perfect_film": "Ga2Zn", "atoms_within_4_Å_of_the_defect_or_described_below,_by_their_numbers_in_this_cell,_xyz_in_Å": "the vacant site: 0.00 0.00 0.00; Zn 31: 1.76 1.24 0.88; O 94: -1.02 -1.50 2.02; O 112: -1.24 -1.54 -1.95; O 106: 0.68 0.92 2.54; O 132: 0.69 0.61 -2.68; Ga 9: -2.43 -0.49 1.42; Ga 4: 0.50 -1.26 -2.53; Zn 59: 2.19 -1.94 0.43; O 114: -2.97 -0.15 -0.32; O 108: 1.77 -1.96 -1.44; O 90: 3.03 -0.11 0.45; O 91: -2.30 1.36 1.74; O 86: 1.40 2.89 0.09; Zn 54: 0.64 2.71 -1.64; Ga 3: 0.48 -0.91 3.12; Ga 5: -2.80 -0.58 -2.11; Zn 24: -3.20 1.70 -0.03; O 142: 2.10 -1.55 2.52; Zn 20: -1.00 1.71 3.18; Zn 65: -1.54 -3.34 -1.27", "about_this_form": ["The film doesn't go back once this defect is undone, so its changes include a lasting rearrangement."], "atoms": [{"line": "O 1s of atom 91", "is": "the most changed O within 4 Å", "neighbours_(and_how_many_O_each_metal_has)": "Ga at 1.88 Å (4 O), Zn at 1.97 Å (4 O), Zn at 2.01 Å (3 O), Zn at 2.03 Å (4 O)", "from_the_defect_Å": 3.19, "in_the_perfect_film": "Ga at 1.84 Å (4 O), Zn at 1.94 Å (4 O), Zn at 2.08 Å (5 O), Zn at 2.32 Å (5 O)", "moved_from_there_Å": 0.13, "initial-state_shift_in_r²SCAN_eV": 0.41, "of_which_the_change_from_the_perfect_film_eV": 0.85, "shift_with_the_hole_eV": {"r²SCAN": 0.44, "LAK": 0.44, "HSE06": 0.48}}, {"line": "Zn 2p of atom 65", "is": "the most changed metal within 4 Å", "neighbours": "O at 1.83, 1.95 and 1.95 Å; nearest metal Zn at 2.76 Å", "from_the_defect_Å": 3.89, "in_the_perfect_film": "O at 1.87, 1.92, 1.98 and 2.34 Å; nearest metal Zn at 2.75 Å", "moved_from_there_Å": 1.59, "initial-state_shift_in_r²SCAN_eV": 0.87, "of_which_the_change_from_the_perfect_film_eV": 1.02, "shift_with_the_hole_eV": {"r²SCAN": 0.67, "LAK": 0.71, "HSE06": 0.72}}], "other_atoms_within_4_Å": {"columns": "the atom (and its neighbours), its distance from the defect in Å, its initial-state shift in r²SCAN, and the change in that from the perfect film, in eV", "rows": ["Zn 31 (3 O, was 4 O) 2.33 0.93 0.73", "O 94 (Ga3) 2.72 0.88 0.54", "O 112 (Ga2Zn, was Ga2Zn2) 2.78 0.52 0.05", "O 106 (GaZn3) 2.79 0.78 0.35", "O 132 (GaZn3) 2.83 0.54 0.15", "Ga 9 (4 O) 2.85 0.67 0.65", "Ga 4 (4 O) 2.87 0.07 -0.10", "Zn 59 (4 O) 2.96 0.18 -0.25", "O 114 (Ga2Zn) 2.99 0.54 0.22", "O 108 (GaZn2, was GaZn3) 3.01 -0.16 -0.76", "O 90 (Zn4) 3.06 0.20 0.05", "O 86 (Zn3, was Zn4) 3.21 0.33 0.04", "Zn 54 (4 O) 3.24 0.52 0.39", "Ga 3 (4 O) 3.29 0.22 0.20", "Ga 5 (4 O) 3.55 0.24 0.10", "Zn 24 (3 O, was 5 O) 3.62 0.97 0.68", "O 142 (GaZn3) 3.63 0.18 0.10", "Zn 20 (4 O) 3.74 0.56 0.32"]}, "initial-state_shifts_in_r²SCAN_of_the_cell's_77_O": {"mean_change_from_the_perfect_film_of_the_10_within_4_Å_eV": 0.16, "greatest_eV": {"here": 0.88, "at_the_same_sites_in_the_perfect_film": 0.77}, "number_over_+0.8_eV": {"here": 1, "at_the_same_sites_in_the_perfect_film": 0}}, "rough_addition_to_the_shifts_beside_the_defect_if_it_were_alone,_with_no_background_or_free_carriers,_as_a_point_charge_in_the_film's_calculated_static_permittivity_eV": 0.48, "mean_seconds_for_one_hole_on_16_vCPUs,_with_the_last_two_starting_from_r²SCAN's_orbitals": {"the start in PBEsol": 225, "r²SCAN": 255, "LAK": 302, "HSE06": 2182}, "run_times": ["r²SCAN ground state, with core levels and field gradients, in VASP, 2 runs (149 to 150 atoms): 299 to 329 s each on 16 vCPUs (AMD EPYC).", "single points with a core hole in r²SCAN, then LAK, then HSE06, in VASP, 2 runs (149 atoms): 2,657 to 3,275 s each on 16 vCPUs (AMD EPYC, Intel Xeon).", "LAK ground state, with core levels and field gradients, in VASP (149 atoms): 508 s on 16 vCPUs (AMD EPYC).", "HSE06 ground state, with core levels and field gradients, in VASP (149 atoms): 2,519 s on 16 vCPUs (Intel Xeon)."]}